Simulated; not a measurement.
{"formula": "LaTaO3(TeO3)", "space_group": "P-1", "property": "relaxed structure and formation energy", "method": {"name": "r²SCAN", "program": "dft", "known_error": "On oxides and halides in our tests, it missed measured formation enthalpies by 0.07 eV per atom and volumes by 1% on average. Its competing phases and elements may have used any of our builds. Put on one zero, their energies agreed within 0.13 meV per atom in nine of ten, but about one magnetic run in fifty ended in another state."}, "notes": ["A learned potential took the relaxation's first steps, and DFT finished it. No distortion of lower symmetry was looked for, except any that an order of spins or orbitals brings, so the crystal may be unstable against one.", "The values with spin–orbit coupling rest on a further run, with no atom moved. All the others leave it out.", "The hull is built from a list of measured and predicted phases of these elements, in the same method. Most of those were relaxed by a learned potential and then loosely by DFT, which in a few left the potential's cell as it was.", "In our tests the cohesive energies of 22 transition metals missed by 0.4 eV per atom on average, and a compound carries its elements' errors in proportion.", "A label such as La1 counts that element's sites, in the structure's order.", "Our list of phases has no other structure of this formula, so none was compared.", "In a wide-gap oxide of Ti, V, Nb, Ta, Mo or W, the gap in r²SCAN is typically 0 to 15% below the measured edge of absorption, by our tests."], "values": {"formation_energy_eV_per_atom": -2.718, "energy_above_hull_meV_per_atom": 1, "cohesive_energy_eV_per_atom": 6.18, "band_gap_eV": 3.94, "gap_is_direct": true, "least_direct_gap_eV": 3.94, "density_g_per_cm3": 6.93, "volume_Å3_per_atom": 14.47, "magnetic_order": "none", "formation_energy_with_spin_orbit_eV_per_atom": -2.71, "band_gap_with_spin_orbit_eV": 3.89, "least_direct_gap_with_spin_orbit_eV": 3.91, "dimensions_of_bonding": 3, "is_polar": false, "nearest_neighbours_Å": {"Ta–O": 1.79, "Te–O": 1.87, "La–O": 2.39}, "neighbours": {"La1 and La2": "8 O at 2.39 to 2.64 Å [more O from 3.47 Å]", "Ta1 and Ta2": "6 O at 1.79 to 2.37 Å [TaO₆ octahedron, uneven bonds, angles 76 to 102°]", "Te1 and Te2": "3 O at 1.87 to 1.93 Å [TeO₃ trigonal pyramid]", "O1, O2 and O8": "1 Te at 1.87 to 1.92 Å, 1 Ta at 2.13 to 2.27 Å and 1 La at 2.48 to 2.62 Å", "O3 and O4": "1 Te at 1.89 to 1.91 Å and 2 La at 2.48 to 2.64 Å", "O5 and O10": "2 Ta at 1.99 to 2.03 Å (131 to 140° apart) and 1 La at 2.61 to 2.63 Å", "O6, O7 and O12": "1 Ta at 1.79 to 1.85 Å and 1 La at 2.39 to 2.42 Å", "O9": "1 Te at 1.93 Å, 1 Ta at 2.37 Å and 2 La at 2.58 and 2.61 Å", "O11": "1 Ta at 1.91 Å and 2 La at 2.46 and 2.55 Å"}, "shortest_distances_of_other_pairs_Å": {"Ta–Ta": 3.67, "La–Ta": 3.69, "La–La": 3.89}, "lowest_mixture_of_other_formulas": [{"formula": "La2Te4O11", "space_group": "C2/c", "share_of_atoms": 0.472, "formation_energy_eV_per_atom": -1.98, "structure_is_from": "the Materials Project"}, {"formula": "LaTa3O9", "space_group": "P2_1/m", "share_of_atoms": 0.361, "formation_energy_eV_per_atom": -3.315, "structure_is_by_analogy": true}, {"formula": "LaTaO4", "space_group": "P2_1/c", "share_of_atoms": 0.167, "formation_energy_eV_per_atom": -3.521, "structure_is_from": "the Materials Project"}], "energy_above_that_mixture_meV_per_atom": 1}, "structure": {"cell": {"a": 6.791, "b": 7.431, "c": 10.785, "alpha": 79.68, "beta": 76.84, "gamma": 90.08}, "sites": [["La", "2i", 0.1778, 0.2156, 0.1523], ["La", "2i", 0.2607, 0.3609, 0.4933], ["Ta", "2i", 0.3135, 0.0466, 0.8015], ["Ta", "2i", 0.3212, 0.5417, 0.7991], ["Te", "2i", 0.1712, 0.7034, 0.1999], ["Te", "2i", 0.2368, 0.871, 0.498], ["O", "2i", 0.0036, 0.1024, 0.7861], ["O", "2i", 0.0094, 0.4821, 0.8147], ["O", "2i", 0.0328, 0.1774, 0.4044], ["O", "2i", 0.1094, 0.63, 0.3838], ["O", "2i", 0.2143, 0.7871, 0.8169], ["O", "2i", 0.248, 0.0644, 0.9703], ["O", "2i", 0.3126, 0.4492, 0.9654], ["O", "2i", 0.3205, 0.0431, 0.5907], ["O", "2i", 0.3464, 0.6509, 0.5751], ["O", "2i", 0.3576, 0.3157, 0.7193], ["O", "2i", 0.3971, 0.3888, 0.2589], ["O", "2i", 0.4128, 0.995, 0.2198]], "relaxed_in": "r²SCAN", "before_relaxation": {"source": "a guess, made by putting other elements into another crystal's structure, and relaxing or resizing it with learned potentials", "space_group": "P-1", "cell": {"a": 6.771, "b": 7.426, "c": 10.77, "alpha": 79.73, "beta": 77.01, "gamma": 89.96}, "sites": [["La", "2i", 0.1766, 0.2158, 0.1531], ["La", "2i", 0.2602, 0.3612, 0.494], ["Ta", "2i", 0.3144, 0.0471, 0.8009], ["Ta", "2i", 0.3224, 0.5411, 0.7999], ["Te", "2i", 0.174, 0.7033, 0.2002], ["Te", "2i", 0.2386, 0.8712, 0.4972], ["O", "2i", 0.0047, 0.1031, 0.7831], ["O", "2i", 0.0113, 0.4815, 0.8134], ["O", "2i", 0.0332, 0.1764, 0.4051], ["O", "2i", 0.1116, 0.6287, 0.3851], ["O", "2i", 0.2161, 0.7873, 0.816], ["O", "2i", 0.2472, 0.0654, 0.9699], ["O", "2i", 0.3139, 0.4484, 0.9663], ["O", "2i", 0.3238, 0.0436, 0.5908], ["O", "2i", 0.3491, 0.65, 0.5752], ["O", "2i", 0.3589, 0.3156, 0.7195], ["O", "2i", 0.3949, 0.3906, 0.2582], ["O", "2i", 0.4107, 0.9952, 0.2192]]}}, "notes_on_the_results": {"notes": ["Through its 8 O, La1 shares edges with 1 La and 2 Ta, and corners with 4 Ta and 3 Te. Through its 8 O, La2 shares edges with 3 La and 3 Ta, and corners with 6 Te. Through its 6 O, Ta1 shares edges with 2 La, and corners with 2 La, 2 Ta (Ta–O–Ta 131 to 140°) and 2 Te. Through its 6 O, Ta2 shares edges with 3 La, and corners with 2 La, 2 Ta (Ta–O–Ta 131 to 140°) and 2 Te. Through its 3 O, Te1 shares corners with 4 La and 2 Ta. Through its 3 O, Te2 shares corners with 5 La and 2 Ta.", "The formation energy is relative to double hcp La, bcc Ta, trigonal Te and O₂ molecules.", "The relaxed crystal is itself among the listed phases, one built by analogy with a form of LaNbTeO₆.", "No moments survive from a start with parallel spins.", "The band gap is direct, at the zone-boundary point k = (0.5, 0, 0). The conduction bands are as low at a point near k = (0.35, 0.01, −0.19), to within 0.01 eV. Here k is in the reciprocal axes of the conventional cell."]}, "run_times": {"relaxation_and_ground_state": ["The learned potential PET-MAD, first guess at the structure, which DFT may not use (36 atoms): 19 s on 4 vCPUs (AMD EPYC).", "r²SCAN single point, 3 runs (36 atoms): from 10 s (18 k-points) to 37 s (90 k-points) on 16 vCPUs (AMD EPYC), summing to 64 s.", "r²SCAN relaxation (36 atoms, 24 k-points, 9 steps): 26 s on 16 vCPUs (AMD EPYC).", "r²SCAN single point with band energies, 3 runs (36 atoms, 24 k-points): from 20 s (bands at 30 k-points) to 35 s (bands at 90 k-points) on 16 vCPUs (AMD EPYC), summing to 90 s.", "r²SCAN+SOC single point with band energies (36 atoms, 18 k-points, bands at 12 k-points): 41 s on 16 vCPUs (AMD EPYC).", "Together these used 60 vCPU-minutes."]}}